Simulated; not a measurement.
{"material": "amorphous SiO₂/largely crystalline HfO₂ with an oxide layer of 50% Ca and 50% Ta", "family": "dipole layers between amorphous silica and largely crystalline hafnia", "design": {"dopant": "Ta", "codopant": "Ca", "share": 50}, "added_cations_1e14_per_cm2": {"Ca": 3.63, "Ta": 3.63}, "method": "Learned potentials made this structure. NEP89 quenched the two films, and PET-MAD relaxed them, and then, with every mass set to 25 u, melted the middle of the stack at 5000 K, held it at 3200 K for 4.5 ps, cooled it to 1400 K in 9 ps and then to 100 K, and relaxed it. r²SCAN at 500 eV (PAW, Γ point, dipole correction) then relaxed it for up to 12 steps, towards 0.12 eV/Å. Atoms tagged 0 stayed where the potentials put them, and those tagged 2 moved as one body. The undoped stacks' and crystalline oxides' values were calculated beforehand in the DFT code, with the same PAW files. A threshold shift is the vacuum step of a blank, which is the same stack with a layer of HfO₂, less this stack's.", "check_against_measurements": "This method missed its check: for six elements, differences between mean shifts were 0.32 V off, where 0.25 was allowed and predicting no change gives 0.44. That supports a large change's direction, and not its size. The other quantities are unchecked. No measured shift was compared for Ca.", "limits": "There is no silicon channel, gate metal or fixed charge, and the layer was put at the interface by hand. The potentials have no explicit long-range electrostatics. PET-MAD's energies favour large dipoles more than r²SCAN's do, so it probably exaggerates differences between layers. The slab's free faces can set its gap. The melt's height is fixed by an assumed volume for each oxide, which the added thickness mostly repeats.", "note": "This is one small glass. Its step scatters from glass to glass by 0.6 to 1.2 V, depending on the layer, so only the mean of many is a prediction. A state's shares are as the DFT code divides it among the atoms, and another division would give other shares.", "zero_of_the_shifts": "The blank only adds HfO₂ to HfO₂, which should shift nothing, yet its vacuum step lies 0.26 ± 0.05 V from that of the stack with no layer, for an unknown cause. So the zero of these shifts is unsure by about that much, and those from the blank were mostly more negative than the measured ones.", "threshold_shift_of_all_cells_V": {"mean": -0.554, "standard_error": 0.076, "cells": 128, "mean_from_the_stack_with_no_layer": -0.289}, "r2SCAN": {"vacuum_step_hafnia_less_silica_eV": -2.595, "slab_gap_eV": 2.976, "highest_filled_state_shares": {"O": 0.95, "Si": 0.03, "Hf": 0.0, "Ta": 0.0, "Ca": 0.02}, "lowest_empty_state_shares": {"O": 0.38, "Si": 0.0, "Hf": 0.53, "Ta": 0.09, "Ca": 0.0}, "threshold_shift_V": 1.711, "largest_force_left_eV_per_angstrom": 0.1, "dopants": {"Ca": {"effective_coordination_number": 4.99, "oxygen_bond_angstrom": 2.356, "share_of_its_oxygens_on_Si": 0.26, "share_of_its_oxygens_on_Hf": 0.53}, "Ta": {"effective_coordination_number": 4.92, "oxygen_bond_angstrom": 1.94, "share_of_its_oxygens_on_Si": 0.05, "share_of_its_oxygens_on_Hf": 0.75}}, "Si_O_Si_bridges": 45, "oxygens_on_one_Si": 6, "O_O_bonds": 0}, "structure_from_the_learned_potentials": {"cell_angstrom": [10.5, 10.5, 29.0], "elements": "O Si O O O O Si O O O Si O O Si O O Si Si Si O O Si O O O Si Si O Si O O O Si O O Si Si O O Si O Si O Si O O O O Si Si O O Si O O Si O O Si O O O O O O O Si O O O Si O O O Hf O O O O O Hf O O Hf O O Hf O O O Hf O O O Hf O O O Hf O Hf O O O O O O O O O O O Hf O O Hf Hf Hf O O Hf O O Hf Hf Hf Hf Hf Hf Hf O O O Hf Hf Hf O O O O O O Hf O O O Ta Ca Ca O O Ta Ta Ta O O O O O O Ca O O O O Ca", "tags": "0100100010110011011101001011001101001001100010000001001000010111011011111122122211121122122121122121112221121222221121222221212221111111211112121111111111111111111111", "positions_angstrom": [[7.891, 5.193, 6.432], [9.387, 1.736, 10.42], [6.822, 0.282, 8.162], [1.609, 0.13, 8.113], [1.642, 1.793, 10.406], [0.536, 1.276, 5.991], [8.693, 3.921, 7.096], [8.406, 7.182, 8.133], [2.817, 8.3, 9.712], [0.491, 7.145, 8.026], [8.969, 4.613, 10.255], [7.835, 1.765, 9.957], [2.058, 3.404, 5.482], [9.74, 7.282, 9.072], [9.816, 6.042, 10.148], [6.898, 9.139, 10.338], [4.563, 2.6, 8.371], [5.625, 10.278, 14.439], [2.998, 4.914, 11.729], [7.673, 4.831, 11.135], [5.439, 8.671, 7.865], [10.009, 9.345, 11.429], [3.94, 5.146, 5.344], [1.858, 6.798, 5.753], [2.758, 5.563, 10.222], [4.308, 0.776, 6.042], [4.979, 7.007, 11.584], [0.881, 9.025, 12.146], [6.03, 9.64, 9.016], [7.02, 7.79, 5.959], [6.368, 9.77, 13.05], [3.235, 0.339, 11.569], [7.302, 1.797, 8.428], [9.866, 8.674, 9.91], [4.41, 7.724, 5.598], [0.564, 7.515, 6.429], [7.118, 8.842, 11.946], [9.622, 7.086, 5.802], [4.414, 2.258, 5.293], [3.1, 1.913, 11.05], [9.675, 0.48, 11.402], [1.221, 1.483, 8.915], [6.127, 2.892, 8.468], [3.434, 6.524, 6.079], [6.414, 9.851, 15.85], [3.928, 3.719, 7.416], [5.436, 10.142, 5.685], [4.317, 1.161, 7.634], [8.194, 6.815, 6.553], [3.628, 3.622, 5.827], [8.135, 2.38, 7.144], [1.829, 5.394, 12.753], [0.884, 2.815, 6.411], [3.536, 6.479, 7.689], [10.116, 1.373, 9.017], [1.424, 10.497, 6.491], [8.848, 4.271, 8.657], [2.868, 0.084, 5.754], [5.616, 8.594, 6.248], [9.771, 3.266, 10.867], [0.703, 9.109, 6.172], [6.451, 7.314, 12.198], [3.092, 3.278, 11.969], [4.695, 10.094, 9.801], [10.112, 3.799, 6.323], [4.076, 2.407, 9.877], [3.428, 6.801, 9.295], [1.507, 2.741, 7.928], [4.938, 6.854, 9.971], [8.688, 8.729, 12.245], [3.57, 9.412, 10.727], [4.043, 8.346, 11.925], [4.288, 4.148, 15.754], [1.339, 3.669, 18.781], [10.151, 0.766, 22.177], [8.404, 10.15, 21.89], [3.788, 1.728, 16.601], [6.652, 9.828, 23.702], [8.402, 7.426, 21.698], [8.399, 2.177, 21.691], [1.349, 1.719, 19.402], [9.582, 5.494, 15.98], [1.316, 3.956, 15.392], [4.9, 8.68, 23.279], [1.113, 9.261, 16.147], [8.526, 6.726, 17.741], [1.4, 8.682, 23.283], [1.4, 4.904, 21.893], [3.167, 8.628, 19.855], [4.9, 10.151, 21.888], [8.4, 3.428, 23.277], [4.006, 3.246, 18.738], [8.401, 4.901, 21.891], [4.699, 7.298, 17.841], [7.125, 10.183, 17.654], [3.152, 2.135, 23.646], [3.155, 7.386, 23.655], [2.816, 5.37, 17.431], [6.651, 6.015, 22.182], [3.145, 1.029, 20.073], [5.592, 2.572, 15.976], [9.736, 8.858, 19.894], [4.898, 4.903, 21.892], [6.647, 7.387, 23.65], [6.65, 2.136, 23.645], [1.004, 7.346, 18.166], [9.086, 9.123, 16.863], [4.897, 7.428, 21.695], [4.099, 9.813, 14.635], [4.898, 2.177, 21.691], [10.147, 2.134, 23.65], [1.4, 10.152, 21.89], [3.15, 0.766, 22.176], [1.397, 7.43, 21.7], [3.599, 7.014, 15.141], [8.198, 2.256, 19.417], [8.402, 8.68, 23.281], [5.164, 4.75, 19.513], [3.149, 9.828, 23.703], [1.397, 2.179, 21.693], [4.899, 3.428, 23.277], [10.152, 9.826, 23.706], [10.148, 7.384, 23.659], [1.592, 5.564, 19.123], [10.15, 6.018, 22.185], [1.197, 8.688, 19.767], [1.399, 3.43, 23.279], [6.652, 0.764, 22.175], [3.149, 6.018, 22.183], [2.613, 3.354, 16.919], [10.245, 6.075, 20.062], [1.053, 1.814, 17.248], [5.049, 10.108, 18.506], [8.503, 7.391, 19.638], [5.053, 8.217, 19.534], [5.018, 1.57, 19.378], [6.65, 4.576, 23.704], [7.058, 8.706, 19.057], [6.496, 6.324, 20.064], [8.497, 3.811, 18.056], [6.416, 3.305, 19.915], [10.15, 4.575, 23.707], [10.237, 7.485, 16.566], [3.148, 4.576, 23.706], [3.313, 5.767, 20.091], [5.982, 4.897, 17.721], [4.559, 6.084, 16.315], [9.652, 3.011, 15.834], [3.424, 9.904, 16.795], [8.793, 0.923, 17.878], [0.57, 7.1, 14.734], [10.434, 0.13, 16.796], [0.617, 5.27, 14.22], [7.728, 5.139, 16.848], [5.759, 1.422, 14.434], [9.609, 4.554, 13.569], [9.958, 0.922, 15.27], [1.203, 10.299, 18.63], [10.036, 1.473, 20.089], [7.391, 3.688, 15.558], [7.43, 5.222, 13.185], [6.35, 1.715, 17.667], [4.404, 5.635, 12.257], [6.41, 6.164, 15.635], [6.841, 0.809, 20.035], [2.274, 8.594, 13.819]]}, "structure_after_r2SCAN": {"cell_angstrom": [10.5, 10.5, 29.0], "elements": "O Si O O O O Si O O O Si O O Si O O Si Si Si O O Si O O O Si Si O Si O O O Si O O Si Si O O Si O Si O Si O O O O Si Si O O Si O O Si O O Si O O O O O O O Si O O O Si O O O Hf O O O O O Hf O O Hf O O Hf O O O Hf O O O Hf O O O Hf O Hf O O O O O O O O O O O Hf O O Hf Hf Hf O O Hf O O Hf Hf Hf Hf Hf Hf Hf O O O Hf Hf Hf O O O O O O Hf O O O Ta Ca Ca O O Ta Ta Ta O O O O O O Ca O O O O Ca", "tags": "0100100010110011011101001011001101001001100010000001001000010111011011111122122211121122122121122121112221121222221121222221212221111111211112121111111111111111111111", "positions_angstrom": [[7.891, 5.193, 6.432], [9.373, 1.766, 10.41], [6.822, 0.282, 8.162], [1.609, 0.13, 8.113], [1.645, 1.806, 10.407], [0.536, 1.276, 5.991], [8.693, 3.921, 7.096], [8.406, 7.182, 8.133], [2.833, 8.301, 9.681], [0.491, 7.145, 8.026], [8.958, 4.631, 10.234], [7.825, 1.785, 9.957], [2.058, 3.404, 5.482], [9.74, 7.282, 9.072], [9.817, 6.058, 10.16], [6.967, 9.121, 10.26], [4.563, 2.6, 8.371], [5.7, 10.566, 14.159], [3.099, 4.919, 11.637], [7.617, 4.857, 11.027], [5.439, 8.671, 7.865], [10.023, 9.392, 11.344], [3.94, 5.146, 5.344], [1.858, 6.798, 5.753], [2.871, 5.516, 10.125], [4.308, 0.776, 6.042], [5.006, 7.06, 11.555], [0.957, 9.129, 11.946], [6.03, 9.64, 9.016], [7.02, 7.79, 5.959], [6.419, 9.932, 12.833], [3.24, 0.346, 11.564], [7.302, 1.797, 8.428], [9.835, 8.703, 9.854], [4.41, 7.724, 5.598], [0.564, 7.515, 6.429], [7.181, 8.89, 11.858], [9.622, 7.086, 5.802], [4.414, 2.258, 5.293], [3.105, 1.923, 11.047], [9.641, 0.507, 11.391], [1.221, 1.483, 8.915], [6.127, 2.892, 8.468], [3.434, 6.524, 6.079], [6.58, 10.235, 15.525], [3.928, 3.719, 7.416], [5.436, 10.142, 5.685], [4.317, 1.161, 7.634], [8.194, 6.815, 6.553], [3.628, 3.622, 5.827], [8.135, 2.38, 7.144], [1.895, 5.503, 12.54], [0.884, 2.815, 6.411], [3.536, 6.479, 7.689], [10.115, 1.386, 9.021], [1.424, 10.497, 6.491], [8.848, 4.271, 8.657], [2.868, 0.084, 5.754], [5.616, 8.594, 6.248], [9.75, 3.289, 10.868], [0.703, 9.109, 6.172], [6.469, 7.401, 12.169], [3.139, 3.296, 11.963], [4.72, 10.101, 9.823], [10.112, 3.799, 6.323], [4.079, 2.4, 9.875], [3.475, 6.816, 9.266], [1.507, 2.741, 7.928], [4.981, 6.921, 9.945], [8.742, 8.737, 12.214], [3.556, 9.422, 10.692], [4.047, 8.374, 11.897], [4.401, 4.457, 15.368], [1.445, 4.016, 18.361], [10.276, 1.174, 21.745], [8.528, 10.558, 21.458], [3.94, 2.057, 16.341], [6.776, 10.236, 23.27], [8.527, 7.834, 21.266], [8.524, 2.585, 21.259], [1.47, 2.068, 18.977], [9.652, 5.85, 15.599], [1.351, 4.284, 15.099], [5.025, 9.089, 22.847], [1.199, 9.586, 15.757], [8.6, 7.104, 17.328], [1.524, 9.09, 22.851], [1.524, 5.312, 21.461], [3.284, 9.027, 19.405], [5.025, 10.559, 21.456], [8.525, 3.836, 22.845], [4.114, 3.648, 18.369], [8.526, 5.31, 21.458], [4.807, 7.689, 17.399], [7.284, 10.568, 17.303], [3.276, 2.543, 23.214], [3.28, 7.795, 23.223], [2.944, 5.716, 17.031], [6.775, 6.423, 21.75], [3.269, 1.413, 19.645], [5.693, 2.88, 15.572], [9.862, 9.238, 19.488], [5.023, 5.311, 21.459], [6.772, 7.795, 23.218], [6.774, 2.544, 23.212], [1.116, 7.679, 17.72], [9.189, 9.51, 16.513], [5.021, 7.836, 21.263], [4.191, 10.119, 14.453], [5.023, 2.585, 21.258], [10.272, 2.542, 23.217], [1.525, 10.56, 21.458], [3.275, 1.174, 21.744], [1.522, 7.838, 21.268], [3.688, 7.294, 14.731], [8.32, 2.648, 18.996], [8.527, 9.088, 22.849], [5.285, 5.115, 19.128], [3.274, 10.236, 23.271], [1.522, 2.587, 21.261], [5.024, 3.836, 22.844], [10.277, 10.235, 23.274], [10.272, 7.793, 23.227], [1.722, 5.907, 18.689], [10.275, 6.426, 21.752], [1.309, 9.008, 19.323], [1.523, 3.838, 22.847], [6.777, 1.173, 21.743], [3.274, 6.426, 21.751], [2.727, 3.694, 16.521], [10.376, 6.474, 19.636], [1.212, 2.131, 16.832], [5.19, 10.482, 18.119], [8.617, 7.777, 19.218], [5.169, 8.588, 19.098], [5.132, 1.954, 18.923], [6.774, 4.984, 23.272], [7.181, 9.087, 18.681], [6.622, 6.71, 19.647], [8.597, 4.187, 17.647], [6.548, 3.688, 19.508], [10.274, 4.983, 23.274], [10.317, 7.861, 16.151], [3.273, 4.984, 23.274], [3.426, 6.172, 19.666], [6.083, 5.282, 17.338], [4.657, 6.412, 15.918], [9.668, 3.301, 15.367], [3.468, 10.267, 16.559], [8.939, 1.348, 17.43], [0.654, 7.42, 14.372], [10.552, 0.494, 16.378], [0.612, 5.568, 13.916], [7.821, 5.515, 16.455], [5.804, 1.713, 14.038], [9.631, 4.759, 13.294], [10.117, 1.243, 14.825], [1.326, 10.644, 18.219], [10.16, 1.836, 19.663], [7.453, 4.016, 15.172], [7.382, 5.322, 13.041], [6.504, 2.106, 17.267], [4.492, 5.645, 12.194], [6.51, 6.482, 15.226], [6.98, 1.19, 19.593], [2.356, 8.93, 13.621]]}, "run_times": ["melt and quench of 2 cells with the learned potential PET-MAD, 64 runs (166 atoms): 2,098 to 5,606 s each on 4 vCPUs (AMD EPYC, Intel Xeon).", "r²SCAN relaxation, 128 runs (166 atoms): 123 to 838 s each on 16 vCPUs (AMD EPYC, Intel Xeon).", "HSE06 single point, 4 runs (166 atoms): 647 to 908 s each on 16 vCPUs (AMD EPYC, Intel Xeon)."]}